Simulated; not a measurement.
{"property": "core-level binding energies and their shifts (XPS)", "surface": "Ir(111), with a quarter layer of O in fcc hollows (2×2)", "species": "InMe3 (trimethylindium), after a reaction on the surface. It is split into CH3In (bonded to the surface's Ir) and 2 × CH3 (bonded to the surface's Ir). Within the adsorbate 2 In–C bonds opened.", "structure_from": "r²SCAN+rVV10 in our DFT code relaxed it, after a search with a learned potential. That search was for the whole adsorbate and met this product on the way, so other products may lie lower, and the barrier to it wasn't calculated. In that functional it lies at -3.85 eV from the clean slab and the free adsorbate.", "series": ["Core levels of the products of the adsorption of the compounds MMe3 on Ir(111), with a quarter layer of O in fcc hollows (2×2), changing the central atom M", "Core levels of the products of the adsorption of InMe3 on metals with adsorbed O, changing the metal, with its usual cover of O"], "slab": "The slab was cut from the bulk crystal, with 4 atomic layers. The lowest 2 are held at the bulk's places. Here its cell has 64 Ir, 4 O, In, 3 C and 9 H in all, on 1.02 nm², which makes 0.98 of the added species per nm².", "definition": "A binding energy is the energy that takes one electron out of that atom's core shell, with the other electrons relaxed and the nuclei held, as in the main line of an X-ray photoelectron spectrum (XPS). It counts from the Fermi level. For a shift from a gas, the clean face's work function is added. A shift is this line less the other, so that a positive one is a higher binding energy. Its initial-state part is the change in the depth of the shell's Kohn–Sham level without a hole, and its final-state part is the rest, which is negative where the hole is better screened. Satellites, multiplets and vibrations are left out.", "method": "Plane-wave PAW DFT in VASP 6.6.1, in r²SCAN, RPBE and PBEsol, all on that one structure, with a cutoff of 450 eV, real-space projectors, Gaussian smearing of 0.15 eV, a shifted 3×3 mesh, and the Coulomb kernel cut off across the vacuum. The PAW files are Ir, O, In_d, C and H. Each energy is the difference of two self-consistent total energies, with and without the hole (ΔSCF). The hole is spherical and has no spin, and the rest of the core is frozen. The runs have no spin. The electron goes to the Fermi level. Our own classical correction, for a charge and its mirror image with the calculated dipole, takes out the repulsion of the hole's periodic images. Charges are Bader's, from critic2, and count the hole's own. They're only a rough guide to a shift, since a hole makes its atom's basin swell, and the border between two atoms of one element moves easily. So a species' gain of Bader electrons overstates what the hole draws from the slab, most of all where its atom is bonded to the surface. A bond here is a distance within about 0.4 Å of the sum of two covalent radii.", "scale": "The calculation gives only differences, so each functional is made to match one measured line of each element, which no shift depends on: In 3d5/2 at 443.9 eV from the Fermi level in indium (as given by the X-Ray Data Booklet); C 1s at 290.84 eV in CH4 gas (as given by Wang and Chong, 2025); Ir 4f7/2 at 60.8 eV from the Fermi level in iridium (as given by the X-Ray Data Booklet).", "known_errors": "Our lab check was on faces of metals, clean and with atoms or small molecules. r²SCAN missed 19 measured shifts of the substrate's own top atoms by 0.07 eV on average, or 20% of their mean size (RPBE by 0.06 eV and PBEsol by 0.06 eV), and by 0.1 at most, and had the right sign in 15 of the 15 of 0.2 eV or more. It missed 34 binding energies by 0.20 eV on average, or 0.05% (RPBE by 0.26 eV and PBEsol by 0.27 eV), and by 0.7 at most. In a change of those from one species or surface to another it missed by 0.29 eV, or 23% of the changes' mean size. That met our own marks. It had no case like this one, with such a species on this sort of substrate, so these values' errors may be larger. The scale of In is set in a metallic crystal, and carries over to other materials less well. On such scales r²SCAN's binding energies of gases were off from measurements by -0.1 to +0.1 eV for Sn, -1.2 to -0.3 eV for Ti, -1.1 to -0.3 eV for Cr, +0.3 to +0.4 eV for Fe and +0.2 to +0.9 eV for Co (at most 0.3%), and no other element was tested. A distance between such a line and another element's has that error too, and shifts between like compounds should be surer. On the molecules by which we chose the PAW files, r²SCAN's shifts differed on average from those of all-electron PySCF, whose whole core relaxes, by 0.04 eV for In (2%; 3 molecules; 0.08 eV in the final-state part alone) and 0.05 eV for C (1%; 10 molecules; 0.03 eV in the final-state part alone). No all-electron calculation has tested the frozen core of Ir. In tests on Al, Cu or Ru, a line moved by 0.02 eV on average and 0.07 at most with the holes twice as far apart, at the same coverage (6 holes, in PBEsol); by 0.01 eV on average and 0.02 at most with a finer k-mesh (6 holes, in PBEsol); by 0.04 eV on average and 0.14 at most with a cutoff of 600 eV and exact projectors (6 holes, in r²SCAN). At the top of a tall species the holes' distance moved one by 0.11 eV. No thicker slab of a metal was tested. No shift of a surface species from a free molecule was checked against measurements, and such a one also has the error of the face's vacuum level. The lines are for this coverage, and include the field of the species in the other cells. In three PBEsol tests outside metals, a quarter of the coverage moved a line by 0.14 to 0.37 eV, or 14 to 27% of the species' change to the vacuum level. A line also depends on its structure: bonds 0.02 Å shorter moved one molecule's Hf 4f by 0.22 eV.", "substrate": {"about": "Its own lines are of a hole in a supercell of 64 atoms of the bulk crystal, at the slab's calculated lattice. The scales' crystals have lattices of their own, so even a pure metal's line can differ a little from the one that sets its scale.", "binding_energy_eV": {"Ir 4f7/2": {"r²SCAN": 60.81, "RPBE": 60.81, "PBEsol": 60.81}}, "clean_face's_work_function_eV": {"r²SCAN": 5.71, "RPBE": 5.47, "PBEsol": 5.73}, "work_function_with_the_species_in_r²SCAN_eV": 4.69}, "lines": [{"line": "In 3d5/2", "atom": "In1", "which_is": "In in CH3In, bonded to C, and to 3 Ir of the surface", "atoms_like_it_with_itself": 1, "bond_lengths_ang": {"C": [2.13], "surface Ir": [2.69, 2.69, 2.73]}, "height_over_the_clean_face's_outermost_heavy_atom_ang": 1.0, "binding_energy_eV": {"r²SCAN": 444.16, "RPBE": 444.18, "PBEsol": 444.16}, "shifts": [{"from": "free InMe3's In bonded to 3 C", "eV": {"r²SCAN": -0.62, "RPBE": -0.75, "PBEsol": -0.61}, "initial-state_part_in_r²SCAN_eV": 2.31, "final-state_part_in_r²SCAN_eV": -2.93}], "in_r²SCAN": {"bader_charge_without_and_with_the_hole_e": [1.06, 1.16], "species'_gain_of_bader_electrons_with_the_hole": 0.91, "correction_for_the_hole's_images_already_included_eV": -0.01}}, {"line": "C 1s", "atom": "C2", "which_is": "C in CH3, bonded to 3 H, and to Ir of the surface", "atoms_like_it_with_itself": 2, "bond_lengths_ang": {"H": [1.09, 1.09, 1.09], "surface Ir": [2.11]}, "height_over_the_clean_face's_outermost_heavy_atom_ang": 1.0, "binding_energy_eV": {"r²SCAN": 282.78, "RPBE": 282.91, "PBEsol": 282.94}, "shifts": [{"from": "free InMe3's C bonded to 3 H and In", "eV": {"r²SCAN": -0.86, "RPBE": -0.95, "PBEsol": -0.8}, "initial-state_part_in_r²SCAN_eV": 1.67, "final-state_part_in_r²SCAN_eV": -2.53}], "in_r²SCAN": {"bader_charge_without_and_with_the_hole_e": [-0.16, -1.11], "species'_gain_of_bader_electrons_with_the_hole": 0.76, "correction_for_the_hole's_images_already_included_eV": -0.02}}, {"line": "C 1s", "atom": "C3", "which_is": "C in CH3In, bonded to 3 H and In", "atoms_like_it_with_itself": 1, "bond_lengths_ang": {"H": [1.09, 1.09, 1.09], "In": [2.13]}, "height_over_the_clean_face's_outermost_heavy_atom_ang": 3.1, "binding_energy_eV": {"r²SCAN": 283.82, "RPBE": 283.92, "PBEsol": 283.93}, "shifts": [{"from": "free InMe3's C bonded to 3 H and In", "eV": {"r²SCAN": 0.18, "RPBE": 0.06, "PBEsol": 0.19}, "initial-state_part_in_r²SCAN_eV": 2.14, "final-state_part_in_r²SCAN_eV": -1.96}], "in_r²SCAN": {"bader_charge_without_and_with_the_hole_e": [-0.43, -1.2], "species'_gain_of_bader_electrons_with_the_hole": 0.8, "correction_for_the_hole's_images_already_included_eV": -0.17}}, {"line": "Ir 4f7/2", "atom": "Ir4", "which_is": "surface Ir bonded to O and 9 Ir, and to In of the species", "atoms_like_it_with_itself": 3, "bond_lengths_ang": {"O": [2.07], "Ir": "2.69 to 2.78", "species In": [2.69]}, "height_over_the_clean_face's_outermost_heavy_atom_ang": -1.2, "binding_energy_eV": {"r²SCAN": 60.65, "RPBE": 60.65, "PBEsol": 60.66}, "shifts": [{"from": "the substrate's own line", "eV": {"r²SCAN": -0.16, "RPBE": -0.16, "PBEsol": -0.15}, "initial-state_part_in_r²SCAN_eV": -0.24, "final-state_part_in_r²SCAN_eV": 0.08}], "in_r²SCAN": {"bader_charge_without_and_with_the_hole_e": [0.06, -0.08], "correction_for_the_hole's_images_already_included_eV": 0.0}}, {"line": "Ir 4f7/2", "atom": "Ir5", "which_is": "surface Ir bonded to 9 Ir, and to C of the species", "atoms_like_it_with_itself": 2, "bond_lengths_ang": {"Ir": "2.70 to 2.77", "species C": [2.11]}, "height_over_the_clean_face's_outermost_heavy_atom_ang": -1.1, "binding_energy_eV": {"r²SCAN": 60.37, "RPBE": 60.39, "PBEsol": 60.39}, "shifts": [{"from": "the substrate's own line", "eV": {"r²SCAN": -0.44, "RPBE": -0.42, "PBEsol": -0.42}, "initial-state_part_in_r²SCAN_eV": -0.56, "final-state_part_in_r²SCAN_eV": 0.12}], "in_r²SCAN": {"bader_charge_without_and_with_the_hole_e": [0.09, -0.1], "correction_for_the_hole's_images_already_included_eV": 0.0}}], "agreement_of_the_functionals": {"shifts_whose_sign_they_agree_on": 4, "shifts_whose_sign_they_disagree_on": 0, "other_shifts_within_0.1_eV_of_zero_in_one_or_more": 1, "their_mean_span": "0.09 eV, or 20% of the shifts' mean size"}, "clean_face's_top_atoms'_binding_energies_in_r²SCAN_eV": ["Ir bonded to O and 9 Ir, 1.2 Å deep: 60.71", "Ir bonded to 9 Ir, 1.3 Å deep: 60.08", "Ir bonded to 12 Ir, 3.4 Å deep: 60.88"], "structure": {"about": "In Å, with z along the outward normal. The atoms with lines are numbered, and the rest of the species and the slab's nearest atoms follow.", "cell_ang": [[10.844, 0.0, 0.0], [-5.422, 9.391, 0.0], [0.0, 0.0, 22.0]], "atoms": ["In1 0.00 0.00 0.00", "C2 2.82 1.60 -0.05", "C3 0.02 -0.01 2.13", "Ir4 0.03 1.54 -2.21", "Ir5 2.76 1.55 -2.16", "C 0.02 -3.24 -0.05", "H -0.88 -2.76 0.34", "H 0.02 -4.28 0.28", "H 0.92 -2.76 0.34", "H 2.84 0.58 0.34", "H 3.72 2.11 0.28", "H 1.96 2.15 0.33", "H 0.13 1.01 2.48", "H -0.92 -0.44 2.48", "H 0.85 -0.62 2.46", "O 0.04 3.19 -0.96", "Ir 0.04 -3.17 -2.16", "O -5.38 3.11 -1.01", "O 2.68 7.76 -0.96", "O -2.62 7.77 -0.96", "Ir -1.32 -0.79 -2.21", "Ir 0.04 -0.02 -4.41", "Ir 4.04 3.93 -2.24", "Ir 1.38 -0.80 -2.22", "Ir 5.47 1.48 -2.23", "Ir -2.69 1.55 -2.29", "Ir 4.15 -0.78 -2.23", "Ir 1.44 3.93 -2.23", "Ir -1.32 2.32 -4.46", "Ir 1.40 2.32 -4.45", "Ir 4.09 2.32 -4.45", "Ir 2.74 -0.01 -4.44", "Ir -1.37 3.93 -2.22", "Ir -3.97 3.92 -2.23", "Ir 2.73 6.18 -2.23", "Ir -2.67 6.18 -2.23"]}, "run_times": ["the ground state of a slab in VASP, in PBEsol and then RPBE and then r²SCAN (81 atoms): 2,062 s on 16 vCPUs (AMD EPYC).", "a core hole of a slab in VASP, in PBEsol and then RPBE and then r²SCAN, 5 runs (81 atoms): 2,523 to 3,262 s each on 16 vCPUs (AMD EPYC)."]}